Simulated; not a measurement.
{"step": "N–H + H′₂ → N–H′ + HH′", "site": "a dangling bond on N, backed by two Si", "place": "4.6 Å into the amorphous Si₂N₂O from interface 1, Si(001) under Si₂N₂O", "stack": "Si₂N₂O on Si(001)", "series": ["the step X–H + H′₂ → X–H′ + HH′ (X is the site's own atom), at the dangling bonds in a stack of Si₂N₂O on Si(001)"], "model": "The clean cell has 244 atoms and is 11.5 × 11.5 Å in the plane. It repeats 18 Å of Si and 10 Å of amorphous Si₂N₂O, with no vacuum. In the plane the Si has r²SCAN's lattice constant (a = 5.444 Å). The film is one small, fully bonded network of about 2.9 g/cm³, which stands in for the glass. The channel's atoms with one, two and three bonds to O or N number 2, 6 and 1 at interface 1, and 2, 6 and 1 at interface 2. The cell is one of 48 networks that were annealed by switching bonds under a model of springs, with eight H atoms on chosen sorts of site. The learned potential PET-MAD relaxed the lowest, and r²SCAN chose among eight for a low energy, a clean gap, a small field in the channel and a usual density. The first choice broke bonds as it aged, and this is a later one. The cell was aged until 47 anneals and pushes with PET-MAD proposed nothing that r²SCAN put 0.01 eV lower. r²SCAN then relaxed its atoms and its period. A real interface has many local structures, and this is only one.", "method": "Plane-wave PAW DFT in our DFT code, with waves that fade out about a cutoff of 510 eV and end at 561, the one k-point (¼, ¼, ¼) and 0.01 eV of Gaussian smearing. A model of springs sketched routes for this step, with its possible partners and the sides from which they meet. PET-MAD and another learned potential followed those, and proposed 2 routes. The meta-GGA r²SCAN took a single point at each one's top, and relaxed the ends of each, with all atoms free in a fixed lattice. It ran a climbing-image nudged elastic band of five inner images on 1 of them. The screened hybrid HSE06 then relaxed that route's ends and band again. The values in the double range-separated hybrid HISS are single points on HSE06's structures. The values in r²SCAN+rVV10 and the GGA RPBE are single points on r²SCAN's structures. The periodic images of each stage's fitted dipole are removed by this study's own model of layered dielectrics. Every functional's start, top and end were solved with a search for lower electronic states. This is one step at one site of one model, and another mechanism can be lower. The energies have no vibrations, tunnelling or temperature.", "known_errors": "Against 10 measured activation energies of H₂'s reaction with dangling bonds and of the H's loss, with zero-point terms, HSE06 was 0.35 eV off on average (16% of their size). That missed our marks, but beat predicting no change between like cases. The others' mean misses were: HISS 0.36 eV (17%), r²SCAN 0.39 eV (18%). At the Si and Ge of a channel, its barriers counted from H₂ in the gas were on average 0.33 eV too low (21%), and its energies to free an H atom 0.48 eV too high (18%). Some of the measured barriers count from H₂ dissolved in the oxide, which could move that first error by 0.1 eV (6%) either way. Those are all in Si, SiGe, SiC or SiO₂, and no other material's, passivant's or step's energy was checked. In 162 cases drawn at random, a wider search from another seed found a top over 0.1 eV lower in r²SCAN for 11, by up to 1.05 eV (65% of its barrier). In 124 cases, VASP's r²SCAN barrier on the same structures differed by 0.01 eV on average (0.9%).", "notes": ["In r²SCAN the path passes a well of at least 0.34 eV, so it is more than one step, and only one of its tops was climbed."], "conventions": "The reaction energy is the end's less the start's. Each is this route's own local minimum, with the reactants or the products side by side, and their lowest form can lie well under it. Atoms keep their numbers in the clean stack, but for added ones and the site's own H, which follow those, and z runs across the layers. Each near atom is given in one periodic image, so a bond may cross the cell's edge. An IAO charge is an atom's charge in our DFT code's intrinsic atomic orbitals.", "bonds_in_HSE06": {"broken": ["N169–H245", "H246–H247"], "formed": ["N169–H246", "H245–H247"]}, "barrier_eV": {"HSE06": 1.69, "HISS": 1.9, "r²SCAN": 1.61, "r²SCAN+rVV10": 1.59, "RPBE": 1.54}, "reverse_barrier_eV": {"HSE06": 1.69, "HISS": 1.9, "r²SCAN": 1.61, "r²SCAN+rVV10": 1.59, "RPBE": 1.54}, "reaction_energy_eV": {"HSE06": 0.0, "HISS": 0.0, "r²SCAN": 0.0, "r²SCAN+rVV10": 0.0, "RPBE": 0.0}, "eV over the neutral passivated site alone and H₂ in the gas": {"start": {"HSE06": 0.57, "HISS": 0.52, "r²SCAN": 0.5, "r²SCAN+rVV10": 0.39, "RPBE": 0.88}, "top": {"HSE06": 2.26, "HISS": 2.42, "r²SCAN": 2.11, "r²SCAN+rVV10": 1.98, "RPBE": 2.42}, "end": {"HSE06": 0.57, "HISS": 0.52, "r²SCAN": 0.5, "r²SCAN+rVV10": 0.39, "RPBE": 0.88}}, "agreement_of_the_functionals": {"spread_of_the_barrier": "0.36 eV, or 21% of HSE06's barrier", "all_give_the_reaction_energy_one_sign": true}, "paths": {"HSE06": {"distance_along_it_angstrom": [0.0, 2.04, 3.73, 5.29, 7.48, 9.64, 10.77], "uncorrected_energy_eV": [0.0, 0.21, 1.15, 1.07, 1.69, 0.1, 0.0], "lengths_angstrom": {"N169–H245": [1.02, 1.02, 2.03, 2.86, 2.3, 2.72, 2.68], "N169–H246": [2.7, 2.62, 2.76, 2.23, 1.35, 1.02, 1.02], "H245–H247": [1.98, 1.67, 2.01, 2.75, 1.13, 0.74, 0.74], "H246–H247": [0.74, 0.74, 1.98, 2.46, 1.85, 1.7, 1.86]}}, "r²SCAN": {"distance_along_it_angstrom": [0.0, 1.3, 3.23, 5.58, 7.66, 9.89, 10.98], "uncorrected_energy_eV": [0.0, 0.1, 1.61, 1.1, 1.44, 0.09, 0.0], "lengths_angstrom": {"N169–H245": [1.02, 1.02, 1.38, 2.7, 2.46, 2.74, 2.67], "N169–H246": [2.7, 2.7, 2.31, 2.58, 1.67, 1.02, 1.02], "H245–H247": [2.0, 1.67, 1.82, 2.58, 1.34, 0.74, 0.74], "H246–H247": [0.74, 0.74, 1.13, 2.58, 1.8, 1.7, 1.88]}}}, "hydrogen's_vibrations_in_r²SCAN": {"moving_atoms_with_all_others_held": ["H245", "H246", "H247"], "harmonic_modes_per_cm": {"start": [273, 357, 478, 494, 589, 729, 1226, 3364, 4442], "top": ["1087i", 448, 857, 1160, 1261, 1361, 1477, 1596, 2150], "end": [265, 352, 483, 494, 591, 727, 1224, 3367, 4440]}, "zero_point_energy_to_add_eV": {"barrier": {"H": -0.102, "D": -0.072}, "reverse_barrier": {"H": -0.101, "D": -0.072}, "reaction_energy": {"H": -0.001, "D": 0.0}}}, "rates": {"about": "Estimates as (kT/h) exp(−barrier/kT), with any zero-point term above, and with no entropy or tunnelling. They are for atoms that already lie as at that end, so the supply of a reactant isn't in them. A barrier under 0.15 eV has none, nor has a path with no top between its ends, or an end that is held or that lies over a dip. The isotope ratio is from the harmonic partition functions of the modes above. An error of 0.1 eV is a factor of 18 at 125 °C, and of 6 at 400 °C.", "forward at 125 °C": {"log10_per_second": {"HSE06": -7.2, "HISS": -9.8, "r²SCAN": -6.2, "r²SCAN+rVV10": -5.9, "RPBE": -5.3}, "spread_in_decades": 4.5, "rate_over_that_with_D_for_every_moving_H": 4.4}, "forward at 400 °C": {"log10_per_second": {"HSE06": 1.3, "HISS": -0.3, "r²SCAN": 1.9, "r²SCAN+rVV10": 2.0, "RPBE": 2.4}, "spread_in_decades": 2.7, "rate_over_that_with_D_for_every_moving_H": 3.1}, "reverse at 125 °C": {"log10_per_second": {"HSE06": -7.2, "HISS": -9.9, "r²SCAN": -6.2, "r²SCAN+rVV10": -5.9, "RPBE": -5.3}, "spread_in_decades": 4.6, "rate_over_that_with_D_for_every_moving_H": 4.4}, "reverse at 400 °C": {"log10_per_second": {"HSE06": 1.3, "HISS": -0.3, "r²SCAN": 1.8, "r²SCAN+rVV10": 2.0, "RPBE": 2.4}, "spread_in_decades": 2.7, "rate_over_that_with_D_for_every_moving_H": 3.1}}, "electrons_in_HSE06": {"gap of Si, eV": 1.13, "start": {"iao_charges": {"H245": 0.3, "H246": 0.01, "H247": 0.0, "N169": -1.02}}, "top": {"iao_charges": {"H245": -0.25, "H246": 0.18, "H247": 0.27, "N169": -1.12}, "localised orbitals over the valence edge of Si": [{"eV": -0.98, "spin": "both", "filling": 1.0, "largest_shares": {"N169": 0.15, "H245": 0.13, "N171": 0.04, "H246": 0.04}}]}, "end": {"iao_charges": {"H245": 0.0, "H246": 0.3, "H247": 0.01, "N169": -1.02}}}, "ends_in_HSE06": {"start": [{"atom": "H245", "bonds_angstrom": {"N169": 1.016}}, {"atom": "H246", "bonds_angstrom": {"H247": 0.74}}, {"atom": "H247", "bonds_angstrom": {"H246": 0.74}}, {"atom": "N169", "bonds_angstrom": {"H245": 1.016, "Si183": 1.737, "Si206": 1.744}, "bond_angles_degrees": [103.1, 106.2, 150.1]}], "end": [{"atom": "H245", "bonds_angstrom": {"H247": 0.74}}, {"atom": "H246", "bonds_angstrom": {"N169": 1.016}}, {"atom": "H247", "bonds_angstrom": {"H245": 0.74}}, {"atom": "N169", "bonds_angstrom": {"H246": 1.016, "Si183": 1.737, "Si206": 1.744}, "bond_angles_degrees": [103.1, 106.2, 150.1]}]}, "near_atoms_in_HSE06_angstrom": {"start": {"H247": [-1.07, -1.36, -0.81], "H245": [0.84, -1.68, -1.17], "N171": [-0.55, 1.01, 0.04], "H172": [-0.57, 0.05, 0.34], "H246": [-0.78, -1.76, -0.26], "Si219": [-0.87, 1.49, -1.55], "O226": [2.07, -1.22, 1.31], "O232": [-2.73, -1.04, 1.08], "N169": [1.2, -1.98, -2.08], "O234": [0.43, -3.29, 0.97], "Si183": [2.69, -1.12, -2.32], "Si198": [-2.52, -2.44, 1.89], "Si206": [-0.09, -2.98, -2.69], "N150": [3.72, -1.29, -0.88], "N121": [-1.27, -1.82, -3.34], "Si175": [-3.89, -1.06, -0.12], "N151": [-3.43, -1.16, -1.77], "N125": [-0.62, -4.07, -1.34], "N162": [-2.79, -3.56, 0.6], "O230": [1.94, -4.38, -0.91], "O221": [0.82, -1.02, -4.85], "N131": [3.24, -1.59, -3.86], "O231": [0.26, -3.95, -3.98]}, "top, those over 0.1 Å from the start": {"H247": [0.0, 0.0, 0.0], "H245": [0.35, -1.07, -0.16], "N171": [-0.71, 0.9, 0.06], "H172": [-1.53, 0.35, 0.35], "H246": [0.65, -1.41, -0.99], "O226": [2.18, -1.26, 1.45], "O232": [-2.64, -1.06, 0.96]}, "end, those over 0.1 Å from the start": {"H247": [-0.77, -1.76, -0.26], "H245": [-1.08, -1.36, -0.8], "H246": [0.84, -1.67, -1.18]}}, "run_times": ["r²SCAN relaxation in our DFT code (244 atoms): 43 s on 16 vCPUs (AMD EPYC).", "r²SCAN single point with a search for lower states in our DFT code (244 atoms): 87 s on 16 vCPUs (AMD EPYC).", "sketches of the reaction's routes from a model of springs: 3 s on 2 vCPUs (AMD EPYC).", "searches for saddles and their ends with a learned potential, and not DFT (246 atoms): 76 s on one shared H100.", "r²SCAN single point in our DFT code, 2 runs (246 atoms): 29 to 44 s each on 16 vCPUs (AMD EPYC, AMD EPYC 9R45).", "r²SCAN relaxation of a reaction's end in our DFT code, 4 runs (246 atoms): 68 to 616 s each on 16 vCPUs (AMD EPYC, Intel Xeon).", "search of the reaction's routes with the learned potential PET-MAD (246 atoms): 924 s on 16 vCPUs (AMD EPYC).", "r²SCAN elastic band in our DFT code (246 atoms): 2,987 s on 16 vCPUs (AMD EPYC 9755).", "r²SCAN single point with a search for lower states in our DFT code, 3 runs (246 atoms): 11 to 13 s each on one H100.", "HSE06 relaxation in our DFT code (244 atoms): 251 s on 16 vCPUs (AMD EPYC).", "HSE06 single point with a search for lower states in our DFT code (244 atoms): 364 s on 32 vCPUs (AMD EPYC).", "HSE06 relaxation of a reaction's end in our DFT code, 2 runs (246 atoms): 17 to 24 s each on one H100.", "HSE06 elastic band in our DFT code (246 atoms): 141 s on one H100.", "HSE06 single point with a search for lower states in our DFT code, 3 runs (246 atoms): 31 to 33 s each on one H100.", "HISS single point with a search for lower states in our DFT code, 3 runs (246 atoms): 44 to 58 s each on one H100.", "HISS single point with a search for lower states in our DFT code (244 atoms): 365 s on 32 vCPUs (AMD EPYC).", "RPBE single point with a search for lower states in our DFT code, 3 runs (246 atoms): 9 to 10 s each on one H100.", "RPBE single point with a search for lower states in our DFT code (244 atoms): 56 s on 16 vCPUs (AMD EPYC).", "r²SCAN+rVV10 single point with a search for lower states in our DFT code, 3 runs (246 atoms): 12 to 14 s each on one H100.", "r²SCAN+rVV10 single point with a search for lower states in our DFT code (244 atoms): 101 s on 16 vCPUs (AMD EPYC).", "r²SCAN displacements of hydrogen in our DFT code, 3 runs (246 atoms): 417 to 651 s each on 16 vCPUs (AMD EPYC, Intel Xeon, Intel Xeon 6975P-C)."]}